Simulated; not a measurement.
{"formula": "ScCoBN", "space_group": "P4/nmm", "property": "magnetic moments under pressure", "method": {"name": "r²SCAN, from cells of slightly less and more volume with the shape and atoms relaxed, at 0 K", "program": "dft", "known_error": "In our tests of r²SCAN on three strongly magnetic metals, the net moment's fall with pressure was within 12% of the measured one in two of them, but three times too small in YFe₂, and in 29 crystals whose d ln m/d ln V was 1 or more, another meta-GGA found no magnetic order in half, and typically differed by a factor of two in the rest."}, "caution": "The crystal's structure or ground state is in some doubt; see the notes after the results.", "structure": {"origin_choice": 2, "cell": {"a": 3.305, "c": 7.265}, "sites": [["Sc", "2c", 0.25, 0.25, 0.3419], ["Co", "2a", 0.75, 0.25, 0], ["B", "2c", 0.25, 0.25, 0.8409], ["N", "2c", 0.25, 0.25, 0.6366]], "relaxed_in": "r²SCAN", "starting_structure": "a calculated one from the Alexandria database"}, "values": {"log_moment_slope_with_log_volume": null, "hydrostatic_bulk_modulus_GPa": 227}, "ground_state": {"method": "r²SCAN", "program": "dft", "energy_above_hull_meV_per_atom": 75, "magnetic_order": "ferromagnetic", "kind_of_order_is_decided_in_this_method": false}, "notes_on_the_results": {"notes": ["With 2% less and more volume (steps of 0.02 in ln V), and the shape and atoms relaxed, in the same magnetic order, the pressure changes by +4.72 and −4.34 GPa, which is a bulk modulus of 227 GPa. Each 1% of volume changes a by 0.37% and c by 0.27%.", "The moments are too weak for a slope, at 0.040 μB per atom. From the squeezed cell to the stretched one, the integral of the spin density's size is 0.039, 0.040 and 0.041 μB per atom.", "The remaining notes are on the crystal's structure and ground state.", "The magnetic order is undecided, since the lowest states are too close to rank with confidence. DFT often gives a metal weak moments that the real one lacks, so this one's may not be real."]}, "run_times": {"this_property": ["r²SCAN relaxation in a fixed cell, 5 runs (8 atoms, 1,152 k-points, spin-polarised): from 18 s (3 steps) to 26 s (4 steps) on 16 vCPUs (Intel Xeon), summing to 1.8 min."]}}